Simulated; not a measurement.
{"formula": "Pb4Ti3TeO13", "space_group": "R3m", "property": "electric field gradients and quadrupole couplings", "method": {"name": "r²SCAN", "program": "dft", "known_error": "In our tests on 74 crystals, 83 quadrupole couplings of various elements lay typically 10% from the measured ones, and within 25% four times in five, though small ones can be far off."}, "notes": ["The gradients are for atoms at rest. Vzz is the tensor's principal value of largest size. A coupling is the size of eQVzz/h, for the isotope's tabulated quadrupole moment Q (Stone, IAEA, INDC(NDS)-0833, 2021). A site's number counts its element's sites in the structure's order.", "Spin–orbit coupling is left out, which can move the gradients at and beside Pb and Te. In our tests it moved some heavy elements' by next to nothing, and Bi's in Bi₂Se₃ by over half.", "We haven't compared a gradient at Pb1 and Pb2 with measurement, so the known error doesn't cover it.", "The remaining notes are on the crystal's structure and ground state.", "The gap in r²SCAN is typically 20 to 30% too narrow, by our tests.", "With spin–orbit coupling a gap in r²SCAN is usually too narrow, so it needn't be nearer the real one than the gap without."], "values": {"sites": {"Pb1": {"Vzz_1e21_V_per_m2": -15.8, "asymmetry": 0.0}, "Pb2": {"Vzz_1e21_V_per_m2": -23.0, "asymmetry": 0.32}, "Ti": {"Vzz_1e21_V_per_m2": 5.07, "asymmetry": 0.0, "Vzz_axis": "towards a neighbouring O", "isotope": "49Ti", "quadrupole_coupling_size_MHz": 30.3, "highest_NQR_line_MHz": 6.48}, "Te": {"Vzz_1e21_V_per_m2": -1.34, "asymmetry": 0.0}, "O1": {"Vzz_1e21_V_per_m2": -0.7, "asymmetry": 0.0, "isotope": "17O", "quadrupole_coupling_size_MHz": 0.434, "highest_NQR_line_MHz": 0.13}, "O2": {"Vzz_1e21_V_per_m2": 10.1, "asymmetry": 0.12, "isotope": "17O", "quadrupole_coupling_size_MHz": 6.28, "highest_NQR_line_MHz": 1.88}, "O3": {"Vzz_1e21_V_per_m2": 1.58, "asymmetry": 0.58, "isotope": "17O", "quadrupole_coupling_size_MHz": 0.98, "highest_NQR_line_MHz": 0.278}, "O4": {"Vzz_1e21_V_per_m2": 10.3, "asymmetry": 0.22, "isotope": "17O", "quadrupole_coupling_size_MHz": 6.39, "highest_NQR_line_MHz": 1.9}, "O5": {"Vzz_1e21_V_per_m2": -1.2, "asymmetry": 0.77, "isotope": "17O", "quadrupole_coupling_size_MHz": 0.741, "highest_NQR_line_MHz": 0.204}}}, "structure": {"cell": {"a": 7.309, "c": 18.027}, "sites": [["Pb", "3a", 0, 0, 0], ["Pb", "9b", 0.1625, 0.8375, 0.8339], ["Ti", "9b", 0.1649, 0.8351, 0.3371], ["Te", "3a", 0, 0, 0.5045], ["O", "3a", 0, 0, 0.128], ["O", "9b", 0.1253, 0.8747, 0.4449], ["O", "9b", 0.1292, 0.8708, 0.6962], ["O", "9b", 0.2062, 0.7938, 0.2293], ["O", "9b", 0.2084, 0.7916, 0.9821]], "relaxed_in": "r²SCAN", "starting_structure": "a calculated one from the Materials Project"}, "ground_state": {"method": "r²SCAN", "program": "dft", "energy_above_hull_meV_per_atom": 0, "magnetic_order": "none"}, "notes_on_the_results": {"notes": ["Among the atoms of Ti, Vzz lies along 3 different directions."]}, "run_times": {"this_property": ["r²SCAN single point with electric field gradients (21 atoms, 5×5×5 k-mesh): 29 s on 4 vCPUs (Intel Xeon)."]}}